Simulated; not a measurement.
{"formula": "UO2(OH)2", "space_group": "Cmce", "property": "surface energy and band edges", "of": {"face": "(0 1 0)", "termination": "OH, with O at 0.95 Å beneath it as cut"}, "method": {"name": "r²SCAN+rVV10 on a slab, with HSE06 for the band edges that are marked so", "program": "dft", "known_error": "In our tests on ten faces, ionisation energies were on average 0.4 eV off in HSE06 and 0.8 in r²SCAN, and up to 1.1 and 1.7 too low (MgO), and seven faces' affinities 0.3 and 0.4 eV off on average, and up to 0.9 and 1.2; the surface energy is untested."}, "notes": ["Layers, chains or molecules can stay where the learned potential left them, with forces under the limit, so the outer atoms' moves are unsure.", "The cut breaks only long contacts, 13.9 O–H (1.78 Å) per nm², for the two new faces together.", "The slab is bare and stoichiometric. A learned potential (PET-OMat) chose its cut and starting positions, from which r²SCAN+rVV10 relaxed it, with its middle held. A reconstruction may have been missed.", "The remaining notes are on the crystal's structure and ground state.", "Where empty 5f levels set the gap, that in r²SCAN+rVV10 can be far narrower than a hybrid functional's, and we haven't tested it against measurement.", "With spin–orbit coupling a gap in r²SCAN+rVV10 is usually too narrow, so it needn't be nearer the real one than the gap without."], "values": {"surface_energy_J_per_m2": 0.41, "ionisation_energy_eV": 6.94, "electron_affinity_eV": 4.77, "ionisation_energy_hse06_eV": 7.7, "electron_affinity_hse06_eV": 3.79, "gap_at_face_eV": 2.17, "tensile_surface_stress_averaged_over_directions_N_per_m": -0.7, "outer_atoms_move_out_from_slab_middle_A": {"O": 0.0, "H": 0.0}}, "structure": {"cell": {"a": 4.211, "b": 10.221, "c": 6.83}, "sites": [["U", "4a", 0, 0, 0], ["O", "8f", 0, 0.0707, 0.3501], ["O", "8f", 0, 0.1618, 0.9004], ["H", "8f", 0, 0.1665, 0.3548]], "relaxed_in": "r²SCAN+rVV10", "starting_structure": "a calculated one from the Materials Project", "slab": {"atoms": 56, "thickness_A": 20.4, "surface_cell": {"a": 4.21, "b": 6.83, "gamma": 90.0}}}, "ground_state": {"method": "r²SCAN+rVV10", "program": "dft", "energy_above_hull_meV_per_atom": 0, "magnetic_order": "none"}, "notes_on_the_results": {"notes": ["The band edges in HSE06 rest on its gap for the crystal, of 3.91 eV. Spin–orbit coupling, which is left out, may narrow this gap, as it does those of UO₃'s forms by 0.4 to 1.0 eV (Wei et al., 2025). Without it, HSE06's gaps for four of those are 0.3 to 1.3 eV wider than the measured ones. A uranyl group also absorbs light from about 2.5 eV (Skrodzki et al., 2018, Sci. Rep. 8, 11629), by an excitation within the group, which a band gap leaves out.", "The values leave out spin–orbit coupling, which takes the crystal's gap from 2.17 to 1.93 eV, and can move both band edges."]}, "run_times": {"this_property": ["The learned potential PET-OMat, first guess at the structure, which DFT may not use (14 atoms): 11 s on 4 vCPUs (AMD EPYC).", "The learned potential PET-OMat, screening and relaxations of candidate slabs, 3 runs (at most 128 atoms): from 58 s (1 face) to 11 min (13 faces) on 16 vCPUs, summing to 14 min.", "r²SCAN+rVV10 relaxation in a fixed cell, 6 runs (cell with vacuum): from 11 s (42 atoms, 12 k-points, 6 steps) to 29 s (84 atoms, 6 k-points, 5 steps) on 16 vCPUs (AMD EPYC), summing to 1.9 min.", "r²SCAN+rVV10 single point, 6 runs (cell with vacuum): from 10 s (42 atoms, 15 k-points) to 32 s (84 atoms, 12 k-points) on 16 vCPUs (AMD EPYC), summing to 1.7 min.", "r²SCAN+rVV10 single point, 6 runs: from 8 s (14 atoms, 75 k-points) to 30 s (28 atoms, 25 k-points, cell with vacuum) on 4 vCPUs (AMD EPYC), summing to 95 s.", "r²SCAN+rVV10 single point with band energies, 3 runs (cell with vacuum): from 25 s (56 atoms, 15 k-points, bands at 26 k-points) to 45 s (84 atoms, 12 k-points, bands at 29 k-points) on 16 vCPUs (AMD EPYC), summing to 1.8 min.", "r²SCAN+rVV10 single point with band energies, 2 runs (14 atoms, bands at 1 k-point): 8 s (48 k-points) and 10 s (108 k-points) on 4 vCPUs (AMD EPYC).", "HSE06 single point with band energies (14 atoms, 108 k-points, bands at 2 k-points): 50 s on 16 vCPUs (AMD EPYC).", "HSE06 single point, 3 runs (cell with vacuum): from 60 s (28 atoms, 9 k-points) to 11 min (56 atoms, 6 k-points) on 16 vCPUs (AMD EPYC), summing to 14 min.", "Together these used 9.4 vCPU-hours.", "These runs were for 3 cuts of its faces together."]}}